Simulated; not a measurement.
{"formula": "Sr2LaTi2O7", "space_group": "Cm", "property": "magnetic ground state among collinear orders", "method": {"name": "r²SCAN+U (U = 1.4 eV on Ti)", "program": "dft", "known_error": "On oxides and halides with a U in our tests, it told rightly whether a magnet has a net moment or is an antiferromagnet in 158 of 184, missed measured ordered moments by 0.3 μB on average, and gave an order to 10 of 11 that really have none. Its competing phases and elements may have used any of our builds. Put on one zero, their energies agreed within 0.13 meV per atom in nine of ten, but about one magnetic run in fifty ended in another state."}, "notes": ["The moments are spins alone, and a site's is that within a sphere whose radius is about 0.4 of its atom's shortest bond.", "A label such as Ti3 counts that element's sites, in the structure's order.", "The polarisation is averaged over about 0.1 eV.", "A U can give moments to a compound with one d electron that really has none, as it does the metal SrVO₃, and VO₂, whose ions really pair.", "With a U, an order of the d orbitals can distort a crystal far more than it really does."], "caution": "Some of these results are doubtful; see the notes after them.", "values": {"magnetic_order": "ferromagnetic", "kind_of_order_is_decided_in_this_method": false, "net_moment_μB_per_formula_unit": 1.0, "magnetisation_T": 0.074, "site_moments_μB": {"Ti3": 0.31, "Ti4": 0.55, "Ti2": 0.24, "Ti1": 0.29}, "spin_polarisation_at_fermi_level_percent": 84, "list_of_orders_from_another_structure_or_filling": [{"order": "parallel spins", "energy_meV_per_magnetic_atom": 0}, {"order": "spins opposed in none of the Ti–Ti pairs at 3.92 Å and all at 6.87 Å", "energy_meV_per_magnetic_atom": 0.5}, {"order": "parallel spins with another filling of the orbitals", "energy_meV_per_magnetic_atom": 7.8}, {"order": "spins opposed in 1/5 of the Ti–Ti pairs at 3.92 Å and 3/4 at 6.87 Å", "energy_meV_per_magnetic_atom": 8.3}]}, "structure": {"cell": {"a": 20.804, "b": 3.92, "c": 7.88, "beta": 100.92}, "sites": [["Sr", "2a", 0, 0, 0], ["Sr", "2a", 0.0001, 0, 0.5015], ["Sr", "2a", 0.1775, 0, 0.0882], ["Sr", "2a", 0.1775, 0, 0.5907], ["La", "2a", 0.8102, 0, 0.4058], ["La", "2a", 0.8101, 0, 0.9059], ["Ti", "2a", 0.4001, 0, 0.2006], ["Ti", "2a", 0.4, 0, 0.7009], ["Ti", "2a", 0.5925, 0, 0.7969], ["Ti", "2a", 0.593, 0, 0.2972], ["O", "2a", 0.0915, 0, 0.2964], ["O", "2a", 0.092, 0, 0.7967], ["O", "2a", 0.2974, 0, 0.1471], ["O", "2a", 0.2973, 0, 0.6515], ["O", "2a", 0.392, 0, 0.4484], ["O", "2a", 0.3933, 0, 0.9456], ["O", "2a", 0.4918, 0, 0.2476], ["O", "2a", 0.4925, 0, 0.7458], ["O", "2a", 0.5915, 0, 0.0409], ["O", "2a", 0.592, 0, 0.5522], ["O", "2a", 0.6969, 0, 0.8495], ["O", "2a", 0.6978, 0, 0.3492], ["O", "2a", 0.8922, 0, 0.1967], ["O", "2a", 0.8932, 0, 0.6974]], "relaxed_in": "r²SCAN+U (U = 1.4 eV on Ti)", "starting_structure": "a calculated one, made by putting other elements into a structure from the Materials Project or the Crystallography Open Database and relaxing it with the learned potential PET-OMat"}, "ground_state": {"method": "r²SCAN+U", "program": "dft", "energy_above_hull_meV_per_atom": 6}, "notes_on_the_results": {"notes": ["Opposed spins lay about as low or lower in the rougher runs, and that order may not have been relaxed in the structure by which parallel spins then gained, so the kind of order isn't decided.", "By their coarse meshes of k-points, the list's energies can be several meV off.", "The runs in the list of orders had another structure, spin state or filling of the orbitals than the ground state, so their energies don't measure the coupling of its spins.", "The crystal's structure is within 0.1 Å of space group I4mm.", "The crystal's relaxation began in space group I4mm with 12 atoms in the primitive cell, and didn't keep that symmetry.", "The pairs that O bridges at over 140° are Ti–O–Ti at 3.93 Å (170 to 180°).", "This is the lowest state found from 12 collinear starts. The list's distances and energies, per magnetic atom, are from rougher runs with fewer k-points, on the structure to which parallel spins first relaxed. With the two compared states relaxed and with the full k-points, the best other state (spins opposed in 1/6 of the pairs at 3.92 Å and half at 6.87 Å) lies 4.2 meV per magnetic atom higher. The list leaves out further states, from +24 up. The atoms that count as magnetic here are 3/4 of the Ti.", "Parallel spins gain 22 meV per magnetic atom by a distortion that changes the crystal's symmetry, to which an opposed order led, and the comparison allows for that.", "The electrons with a U may settle in several states, and this is the lowest that a search found in this cell. The orbitals with a U have less symmetry than the starting structure, and the atoms were free to follow.", "The ground state's Fermi level lies about 1.2 eV above a gap of about 2.0 eV, with 2 electrons between them for every 24 atoms. The minority spin has a gap of 3.30 eV, with the Fermi level within 0.05 eV of its upper edge.", "The crystal comes out as a metal with its U, which suits insulators: a U favours moments, and an order of charges or orbitals that would open a gap can be missed."]}}